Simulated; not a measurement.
{"formula": "Ba3Zn2In", "space_group": "P4/mmm", "property": "optical response and colour of a metal", "method": {"name": "r²SCAN", "program": "dft", "known_error": "In our tests on 21 metals, its reflectance near 633 nm missed the measured one by 4 percentage points in the median, but by 19 to 28 in copper, TiN and AuAl₂, and in an earlier test by 38 in VN."}, "notes": ["The spectrum is that of independent particles, without local fields or spin–orbit coupling. The free electrons' damping isn't calculated, but taken as 0.1 eV. The transitions between bands are smeared by 0.1 eV, and their lifetimes, which would smooth peaks and dips, are left out.", "A reflectance is a flat surface's at normal incidence, and the colour is that of its mirror reflection in daylight. They and ε are means over polarisations. The film is free-standing and has that mean ε, and the sunlight is AM1.5G. The sphere is far smaller than the wavelength, and a value for a range is a mean over photon energy.", "The lowest plasmon is taken as the first energy at which ε₁ rises through zero with an ε₂ under 2, or under 5 if that zero is sharp. The strongest peak of energy loss can lie far higher. Over 8 eV ε₁ often grazes zero, so the plasmon can be many eV wide, and another zero could have counted. Its energy hasn't been tested against measurement."], "structure": {"cell": {"a": 4.139, "c": 12.447}, "sites": [["Ba", "1a", 0, 0, 0], ["Ba", "2g", 0, 0, 0.3249], ["Zn", "2h", 0.5, 0.5, 0.1634], ["In", "1d", 0.5, 0.5, 0.5]], "relaxed_in": "r²SCAN", "starting_structure": "a calculated one from the Alexandria database"}, "values": {"unscreened_plasma_energy_of_free_electrons_eV": 4.15, "least_unscreened_plasma_energy_over_polarisations_eV": 3.83, "polarisation_of_plasmon_and_onset": "across c", "lowest_plasmon_eV": 8.58, "interband_onset_eV": null, "reflectance_percent": {"450 nm": 66, "550 nm": 61, "633 nm": 60, "650 nm": 60}, "permittivity_at_633_nm": {"ε1": -7.2, "ε2": 14}, "interband_ε2": {"0.5 eV": 46, "0.75 eV": 36, "1 eV": 27, "1.25 eV": 18, "1.5 eV": 13, "2 eV": 13, "3 eV": 3.6, "5 eV": 3.2}, "plasmonic_quality_−ε1/ε2_at_633_nm": 0.52, "colour_CIELAB": {"L*": 83, "a*": -1, "b*": -3, "C*": 3}, "sunlight_absorbed_by_an_opaque_piece_percent": 36, "daylight_through_a_10_nm_film_percent": 35, "width_of_hyperbolic_range_eV": 0.0, "absorption_of_a_small_sphere_in_water_um2_per_um3": {"400 to 700 nm": 36, "700 to 1350 nm": 7.3}, "mean_interband_ε2_from_800_to_2500_nm": 27}, "ground_state": {"method": "r²SCAN", "program": "dft", "energy_above_hull_meV_per_atom": 56, "magnetic_order": "none"}, "notes_on_the_results": {"notes": ["The free electrons' plasma energy is 4.15 eV (4.3 across c and 3.8 along c). The plasmon is given for light polarised across c, where the crystal conducts best. That polarisation's ε₁ first rises through zero at 3.60 eV, but with an ε₂ of 3.1 that is too damped to count as a plasmon. With such a loss a zero counts only if its width is under a fifth of its energy, and this one's width is 0.79 eV. The lowest zero that is sharp, or has little loss, is the plasmon at 8.58 eV.", "Up to 8 eV, the mean ε₂ of the transitions between bands has a local peak of 6.3 at 4.2 eV. For light polarised across c, the ε₂ of the transitions between bands is already over 1 at 0.3 eV, the lowest energy that is looked at, so no onset is given. A clear window, in which it stays under 1 just above the plasmon, is looked for only where the plasmon lies under 5 eV.", "Between 0.5 and 5 eV, a small sphere of it in water absorbs with its most prominent peak at 3.32 eV, where its cross-section for each volume is 105 μm² per μm³ and ε is −2.6 + 3.1i for the polarisation that absorbs most. By 5 eV that cross-section has risen further, to 143. The sphere's plasmon needs ε₁ near −3.5 and a small ε₂.", "From 4.01 eV to 4.19 eV, ε₁ is negative for one polarisation and positive for another. But to count as hyperbolic it has to be larger in size than ε₂ in both, and no such range is 0.05 eV wide. Within that stretch it comes nearest at 4.11 eV, where ε is −0.66 + 6.2i across c and 0.61 + 5.8i along c."]}, "run_times": {"this_property": ["r²SCAN single point with independent-particle optics (6 atoms, 288 k-points, 109 bands, k·p interpolation between the k-points): 70 s on 4 vCPUs (AMD EPYC)."]}}